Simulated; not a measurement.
{"formula": "Cr3Al", "space_group": "Pm-3n", "property": "magnetic ground state among collinear orders", "method": {"name": "r²SCAN", "program": "dft", "known_error": "On metals of V to Ni other than oxides and halides in our tests, it told rightly whether a magnet has a net moment or is an antiferromagnet in 82 of 96, made strong magnets' net moments 14% too large on average, and gave moments to 13 of 22 that have no magnetic order. Its competing phases and elements may have used any of our builds. Put on one zero, their energies agreed within 0.13 meV per atom in nine of ten, but about one magnetic run in fifty ended in another state."}, "notes": ["The moments are spins alone, and a site's is that within a sphere whose radius is about 0.4 of its atom's shortest bond.", "r²SCAN puts the magnetic metals Cr, Fe and Co too low in energy beside many of their compounds, so one that has been made can seem unstable, most of all where that element is among its competing phases.", "Plain r²SCAN's moments in the antiferromagnetic metals that we tested were about right where the measured ones are large, but 1 to 2 μB too high where those are about 2 μB or less. Plain r²SCAN also gives moments, small or large, to many metals that have no magnetic order.", "r²SCAN's large moments on Cr made several metals' volumes over 5% too large in our tests."], "caution": "Some of these results are doubtful; see the notes after them.", "structure": {"cell": {"a": 4.88}, "sites": [["Cr", "6c", 0.25, 0, 0.5], ["Al", "2a", 0, 0, 0]], "relaxed_in": "r²SCAN", "starting_structure": "a calculated one from the Alexandria database"}, "values": {"magnetic_order": "antiferromagnetic", "kind_of_order_is_decided_in_this_method": true, "net_moment_μB_per_formula_unit": 0.0, "site_moments_μB": {"Cr": [2.94, -2.94]}, "list_of_orders": [{"order": "the ground state's order (spins opposed in all of the Cr–Cr pairs at 2.44 Å and half at 2.99 Å)", "energy_meV_per_magnetic_atom": -525}, {"order": "spins opposed in 1/3 of the Cr–Cr pairs at 2.44 Å and 2/3 at 2.99 Å", "energy_meV_per_magnetic_atom": -220}, {"order": "spins opposed in half of the Cr–Cr pairs at 2.44 Å and half at 2.99 Å", "energy_meV_per_magnetic_atom": -196}, {"order": "spins opposed in 1/3 of the Cr–Cr pairs at 2.44 Å and 1/3 at 2.99 Å (1.8 to 2.4 μB on Cr)", "energy_meV_per_magnetic_atom": -65}, {"order": "parallel spins (0.1 μB on Cr)", "energy_meV_per_magnetic_atom": 0}]}, "ground_state": {"method": "r²SCAN", "program": "dft", "energy_above_hull_meV_per_atom": 141}, "notes_on_the_results": {"notes": ["By their coarse meshes of k-points, the list's energies can be several meV off.", "Spins are opposed in all of the Cr–Cr pairs at 2.44 Å and in half at 2.99 Å. The spins form alternating (111) layers, 1.4 Å apart.", "This is the lowest state found from 25 collinear starts. The list's distances and energies, per Cr, are from rougher runs with fewer k-points, on one structure close to the final one. With the two compared states relaxed and with the full k-points, this state lies 157 meV per Cr below the state without moments. The list leaves out further states, from −57 up.", "In its magnetic order, a distortion strains the crystal by up to 0.6% and shifts atoms by up to 0.09 Å, which is averaged out in the structure that is given."]}}